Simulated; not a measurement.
{"formula": "LaAgO2", "space_group": "R-3m", "property": "Seebeck coefficient against doping and temperature", "of": {"carriers": "holes"}, "method": {"name": "Boltzmann equation at a constant relaxation time, on HSE06's bands with spin–orbit coupling, as our own script fitted them to its levels and r²SCAN's", "program": "The DFT code and BoltzTraP2 26.3.1", "known_error": "In our only tests with gaps over 1 eV in r²SCAN, on three oxides and TiCoSb, whose gaps reach 2.2 eV, it fell short of all 14 measured coefficients, typically by a third."}, "notes": ["BoltzTraP2 interpolated the bands from 381 k-points that symmetry leaves distinct, and misses further points near the edges by about 1 meV.", "Each mass is that of one parabolic band with as many holes and the same conductivity or Seebeck coefficient.", "The values without an axis are for grains of all orientations side by side.", "While one sign of carrier conducts, the coefficient depends on how the relaxation time changes with energy, and not on its length. The second set of values has scattering in proportion to the density of states, which in doped crystals missed measurements by more, nearly always falling short, and sometimes had the wrong sign.", "Doping only moves the Fermi level in the static crystal's bands, which is crude at 10²¹ per cm³. Phonon drag and polarons are left out, and whether the crystal can be so doped or so heated isn't calculated.", "The remaining notes are on the crystal's structure and ground state.", "r²SCAN puts Cu's and Ag's filled d levels too high, so such a compound's gap is typically 0.8 to 1.5 eV too narrow, and can close."], "caution": "Some of these results are doubtful; see the notes after them.", "structure": {"cell": {"a": 3.82, "c": 18.46}, "sites": [["Ag", "3a", 0, 0, 0], ["La", "3b", 0, 0, 0.5], ["O", "6c", 0, 0, 0.1105]], "relaxed_in": "r²SCAN", "starting_structure": "a calculated one from the Materials Project"}, "values": {"net_doping_per_cm3": [1e+18, 1e+19, 1e+20, 1e+21], "seebeck_coefficient_microvolt_per_K": {"300 K": [776, 577, 379, 183], "600 K": [830, 632, 433, 235], "900 K": [866, 668, 469, 271]}, "seebeck_coefficient_with_scattering_by_density_of_states_microvolt_per_K": {"300 K": [759, 560, 364, 176], "600 K": [831, 632, 434, 238], "900 K": [862, 664, 465, 267]}, "seebeck_coefficient_by_axis_microvolt_per_K": {"a": {"300 K": [780, 582, 384, 187], "600 K": [831, 633, 434, 235], "900 K": [859, 660, 462, 262]}, "c": {"300 K": [737, 539, 340, 141], "600 K": [818, 621, 423, 233], "900 K": [935, 738, 541, 354]}}, "conductivity_over_relaxation_time_1e18_per_ohm_m_s": {"300 K": [0.011, 0.11, 1.1, 11], "600 K": [0.0099, 0.099, 0.99, 9.6], "900 K": [0.009, 0.09, 0.9, 8.8]}, "conductivity_over_relaxation_time_by_axis_1e18_per_ohm_m_s": {"a": {"300 K": [0.015, 0.15, 1.5, 15], "600 K": [0.014, 0.14, 1.4, 13], "900 K": [0.012, 0.12, 1.2, 12]}, "c": {"300 K": [0.0036, 0.036, 0.35, 3.0], "600 K": [0.0024, 0.024, 0.24, 2.2], "900 K": [0.0025, 0.025, 0.25, 2.5]}}, "fermi_level_below_the_valence_band_top_eV": {"300 K": [-0.18, -0.12, -0.06, 0.01], "600 K": [-0.4, -0.28, -0.16, -0.03], "900 K": [-0.63, -0.45, -0.27, -0.09]}, "conductivity_mass_in_electron_masses": {"300 K": [2.5, 2.5, 2.5, 2.6], "600 K": [2.9, 2.9, 2.9, 2.9], "900 K": [3.1, 3.1, 3.1, 3.2]}, "seebeck_mass_in_electron_masses": {"300 K": [8.9, 8.9, 8.8, 8.2], "600 K": [6.8, 6.8, 6.7, 6.4], "900 K": [5.9, 6.0, 5.9, 5.8]}, "highest_power_factor_over_relaxation_time_1e10_W_per_m_K2_s": {"300 K": 36, "600 K": 53, "900 K": 65}, "doping_at_that_power_factor_per_cm3": {"300 K": 1e+21, "600 K": 1e+21, "900 K": 1e+21}, "seebeck_coefficient_at_that_power_factor_microvolt_per_K": {"300 K": 183, "600 K": 235, "900 K": 271}, "gap_of_these_bands_eV": 4.19}, "ground_state": {"method": "r²SCAN", "program": "dft", "energy_above_hull_meV_per_atom": 23, "magnetic_order": "none"}, "notes_on_the_results": {"notes": ["The bands are r²SCAN's, corrected by a fit to HSE06's own levels at 78 k-points. Near the edges the fit misses a point that is left out of it by about 7 meV, on average.", "The bands have a gap of 4.19 eV, against a gap of 3.21 eV in r²SCAN with spin–orbit coupling. HSE06 places f bands only roughly, so these results would be unreliable if the narrow f bands of La lay near a band edge, which this calculation doesn't tell.", "Within 0.3 eV of their top, the valence bands have maxima at the zone-boundary point k = (0.5, 0, 0.5) (3 valleys), at the zone-boundary point k = (0.5, 0, 0.5) (3 valleys, 0.20 eV lower) and at the zone-boundary point k = (0, 0, 1.5) (one valley, 0.20 eV lower). Here k is in the reciprocal axes of the conventional cell. Valleys with a barrier of under 15 meV between them count as one.", "The highest power factor is sought among the dopings of 10¹⁷ to 10²¹ per cm³ that give the coefficient the carriers' own sign, and leave the Fermi level within 0.5 eV of the gap. At 300, 600 and 900 K it is still rising at one of those limits."]}, "run_times": {"this_property": ["r²SCAN+SOC single point with band energies, 4 runs (4 atoms, 108 k-points): from 12 s (bands at 23 k-points) to 23 s (bands at 24 k-points) on 4 vCPUs (Intel Xeon), summing to 75 s.", "r²SCAN+SOC single point with band energies, 2 runs (4 atoms, 108 k-points): 9 s (bands at 116 k-points) and 13 s (bands at 240 k-points) on 16 vCPUs (Intel Xeon).", "Gaussian-process model of a hybrid's correction to the bands, 4 runs: 2 to 3 s each on 4 vCPUs (Intel Xeon), summing to 9 s.", "HSE06+SOC single point with band energies, 3 runs (4 atoms, 64 k-points, light settings): from 20 s (bands at 28 k-points) to 34 s (bands at 20 k-points) on 16 vCPUs, summing to 88 s.", "BoltzTraP2, band interpolation and Boltzmann transport (4 atoms, 4 bands, 381 irreducible k-points): 8 s on 4 vCPUs (Intel Xeon).", "BoltzTraP2, band interpolation and search for valleys (4 atoms, 4 bands, 381 irreducible k-points): 6 s on 4 vCPUs (Intel Xeon).", "Together these used 36 vCPU-minutes."]}}